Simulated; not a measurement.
{"series": "The ions of MoOₙ(Me-amd), in the gas", "what_changes": "the number of O ligands, n", "about": "These values are gathered from the members' own records, and the series may have further members that aren't given here. A pair of members is compared in the methods that have both. The methods disagree on it if two put it in opposite orders, each by more than any stated margin, and it's otherwise too close to tell if one is within that margin. Signs are counted likewise. A percentage is null where the mean size is within the margin. Agreement between methods doesn't show that they're right.", "quantities": [{"quantity": "the vertical ionisation energy, in eV", "methods_and_checks": ["Single points in PySCF, in a triple-zeta basis with diffuse functions (quadruple zeta for CCSD(T)), on ωB97X-D3(BJ) structures, with a shared spin–orbit shift and, unless the value is vertical, zero-point energy. A member may never have been made. The check that follows covers only the members that are marked as within it. On 24 measured vertical ionisation energies of transition metals' compounds (d⁰ and d¹⁰ halides and oxides, metallocenes and two carbonyls), ωB97M-V is off by a mean of 0.22 eV (2.3%), which passes the limit of 5% that was set beforehand, as do its trends."], "members": [{"member": "Mo(Me-amd)", "ωB97M-V": 5.66, "PBE0-D3(BJ)": 5.7, "r²SCAN-D4": 5.77, "B2GP-PLYP-D3(BJ)": 5.61, "CCSD(T)": 5.75}, {"member": "MoO(Me-amd)", "ωB97M-V": 6.6, "PBE0-D3(BJ)": 6.64, "r²SCAN-D4": 6.69, "B2GP-PLYP-D3(BJ)": 6.51, "CCSD(T)": 6.64}, {"member": "MoO2(Me-amd)", "ωB97M-V": 7.78, "PBE0-D3(BJ)": 7.66, "r²SCAN-D4": 7.44, "B2GP-PLYP-D3(BJ)": 7.27}], "agreement": {"margin": 0.05, "all methods": {"on_each_member's_sign": {"agree": 3, "disagree": 0}, "on_each_pair's_order": {"agree": 3, "disagree": 0}}, "PBE0-D3(BJ) against ωB97M-V": {"on_each_member's_sign": {"agree": 3, "disagree": 0}, "on_each_pair's_order": {"agree": 3, "disagree": 0}, "mean_difference": -0.0133, "mean_absolute_difference_as_percent_of_the_mean_size": 1.0, "mean_absolute_difference_in_changes_between_members_as_percent_of_their_mean_size": 7.5}, "r²SCAN-D4 against ωB97M-V": {"on_each_member's_sign": {"agree": 3, "disagree": 0}, "on_each_pair's_order": {"agree": 3, "disagree": 0}, "mean_difference": -0.0467, "mean_absolute_difference_as_percent_of_the_mean_size": 2.7, "mean_absolute_difference_in_changes_between_members_as_percent_of_their_mean_size": 21.2}, "B2GP-PLYP-D3(BJ) against ωB97M-V": {"on_each_member's_sign": {"agree": 3, "disagree": 0}, "on_each_pair's_order": {"agree": 3, "disagree": 0}, "mean_difference": -0.217, "mean_absolute_difference_as_percent_of_the_mean_size": 3.2, "mean_absolute_difference_in_changes_between_members_as_percent_of_their_mean_size": 21.7}, "CCSD(T) against ωB97M-V": {"on_each_member's_sign": {"agree": 2, "disagree": 0}, "on_each_pair's_order": {"agree": 1, "disagree": 0}, "mean_difference": 0.065, "mean_absolute_difference_as_percent_of_the_mean_size": 1.1, "mean_absolute_difference_in_changes_between_members_as_percent_of_their_mean_size": 5.3}}}, {"quantity": "the adiabatic ionisation energy, in eV", "methods_and_checks": ["Single points in PySCF, in a triple-zeta basis with diffuse functions (quadruple zeta for CCSD(T)), on ωB97X-D3(BJ) structures, with a shared spin–orbit shift and, unless the value is vertical, zero-point energy. A member may never have been made. Each ion has the lowest form that any start reached. Other isomers weren't searched for, and may lie lower. The check that follows covers only the members that are marked as within it. On 23 measured adiabatic ionisation energies of transition metals' compounds (small oxides, carbonyls, Cp compounds and three monofluorides), ωB97M-V is off by a mean of 0.22 eV (2.9%), which passes the limit of 5% that was set beforehand, as do its trends."], "members": [{"member": "Mo(Me-amd)", "ωB97M-V": 5.19, "PBE0-D3(BJ)": 5.18, "r²SCAN-D4": 5.27, "B2GP-PLYP-D3(BJ)": 5.1, "CCSD(T)": 5.27}, {"member": "MoO(Me-amd)", "ωB97M-V": 6.23, "PBE0-D3(BJ)": 6.38, "r²SCAN-D4": 6.46, "B2GP-PLYP-D3(BJ)": 6.16, "CCSD(T)": 6.31}, {"member": "MoO2(Me-amd)", "ωB97M-V": 7.39, "PBE0-D3(BJ)": 7.26, "r²SCAN-D4": 7.12, "B2GP-PLYP-D3(BJ)": 7.03}], "agreement": {"margin": 0.05, "all methods": {"on_each_member's_sign": {"agree": 3, "disagree": 0}, "on_each_pair's_order": {"agree": 3, "disagree": 0}}, "PBE0-D3(BJ) against ωB97M-V": {"on_each_member's_sign": {"agree": 3, "disagree": 0}, "on_each_pair's_order": {"agree": 3, "disagree": 0}, "mean_difference": 0.00333, "mean_absolute_difference_as_percent_of_the_mean_size": 1.5, "mean_absolute_difference_in_changes_between_members_as_percent_of_their_mean_size": 12.7}, "r²SCAN-D4 against ωB97M-V": {"on_each_member's_sign": {"agree": 3, "disagree": 0}, "on_each_pair's_order": {"agree": 3, "disagree": 0}, "mean_difference": 0.0133, "mean_absolute_difference_as_percent_of_the_mean_size": 3.1, "mean_absolute_difference_in_changes_between_members_as_percent_of_their_mean_size": 22.7}, "B2GP-PLYP-D3(BJ) against ωB97M-V": {"on_each_member's_sign": {"agree": 3, "disagree": 0}, "on_each_pair's_order": {"agree": 3, "disagree": 0}, "mean_difference": -0.173, "mean_absolute_difference_as_percent_of_the_mean_size": 2.8, "mean_absolute_difference_in_changes_between_members_as_percent_of_their_mean_size": 13.2}, "CCSD(T) against ωB97M-V": {"on_each_member's_sign": {"agree": 2, "disagree": 0}, "on_each_pair's_order": {"agree": 1, "disagree": 0}, "mean_difference": 0.08, "mean_absolute_difference_as_percent_of_the_mean_size": 1.4, "mean_absolute_difference_in_changes_between_members_as_percent_of_their_mean_size": 0.0}}}, {"quantity": "the adiabatic electron affinity, in eV", "methods_and_checks": ["Single points in PySCF, in a triple-zeta basis with diffuse functions (quadruple zeta for CCSD(T)), on ωB97X-D3(BJ) structures, with a shared spin–orbit shift and, unless the value is vertical, zero-point energy. A member may never have been made. Each ion has the lowest form that any start reached. Other isomers weren't searched for, and may lie lower. The check that follows covers only the members that are marked as within it. On 36 measured adiabatic electron affinities of transition metals' compounds (mostly oxides and carbonyls, with only two halides), ωB97M-V is off by a mean of 0.20 eV (9.8%), which passes the limit of 12% that was set beforehand, as do its trends."], "members": [{"member": "Mo(Me-amd)", "note": "The quintet of Mo(Me-amd)⁻ lies too close to its septet to be sure of its spin.", "ωB97M-V": 0.44, "PBE0-D3(BJ)": 0.46, "r²SCAN-D4": 0.53, "B2GP-PLYP-D3(BJ)": 0.39, "CCSD(T)": 0.52}, {"member": "MoO(Me-amd)", "note": "The methods disagree on the spin of MoO(Me-amd)⁻: the singlet is lower in r²SCAN-D4 and B2GP-PLYP-D3(BJ), by up to 0.22 eV. The relaxed MoO(Me-amd)⁻ is taken as the triplet in every method. In the reference determinant of CCSD(T), MoO(Me-amd)⁻ is a mixture of spins (⟨S²⟩ is 2.45, against 2.00 for a pure triplet), which makes CCSD(T) and B2GP-PLYP-D3(BJ) less sure.", "ωB97M-V": 0.33, "PBE0-D3(BJ)": 0.23, "r²SCAN-D4": 0.25, "B2GP-PLYP-D3(BJ)": 0.18, "CCSD(T)": 0.37}, {"member": "MoO2(Me-amd)", "ωB97M-V": 1.11, "PBE0-D3(BJ)": 0.96, "r²SCAN-D4": 0.97, "B2GP-PLYP-D3(BJ)": 0.97}], "agreement": {"margin": 0.05, "all methods": {"on_each_member's_sign": {"agree": 3, "disagree": 0}, "on_each_pair's_order": {"agree": 3, "disagree": 0}}, "PBE0-D3(BJ) against ωB97M-V": {"on_each_member's_sign": {"agree": 3, "disagree": 0}, "on_each_pair's_order": {"agree": 3, "disagree": 0}, "mean_difference": -0.0767, "mean_absolute_difference_as_percent_of_the_mean_size": 14.4, "mean_absolute_difference_in_changes_between_members_as_percent_of_their_mean_size": 21.8}, "r²SCAN-D4 against ωB97M-V": {"on_each_member's_sign": {"agree": 3, "disagree": 0}, "on_each_pair's_order": {"agree": 3, "disagree": 0}, "mean_difference": -0.0433, "mean_absolute_difference_as_percent_of_the_mean_size": 16.5, "mean_absolute_difference_in_changes_between_members_as_percent_of_their_mean_size": 29.5}, "B2GP-PLYP-D3(BJ) against ωB97M-V": {"on_each_member's_sign": {"agree": 3, "disagree": 0}, "on_each_pair's_order": {"agree": 3, "disagree": 0}, "mean_difference": -0.113, "mean_absolute_difference_as_percent_of_the_mean_size": 18.1, "mean_absolute_difference_in_changes_between_members_as_percent_of_their_mean_size": 12.8}, "CCSD(T) against ωB97M-V": {"on_each_member's_sign": {"agree": 2, "disagree": 0}, "on_each_pair's_order": {"agree": 1, "disagree": 0}, "mean_difference": 0.06, "mean_absolute_difference_as_percent_of_the_mean_size": 15.6, "mean_absolute_difference_in_changes_between_members_as_percent_of_their_mean_size": 36.4}}}, {"quantity": "the peak of the total cross section for ionisation by electrons, in Å²", "methods_and_checks": ["The binary-encounter-Bethe (BEB) model, on PySCF's Hartree–Fock orbitals with its threshold moved to DFT's ionisation energy, or on G₀W₀'s levels from ωB97X-D3(BJ). Both have core potentials beyond Ne. On 1 measured peak cross section of a transition metal's compound, BEB on Hartree–Fock's levels is off by 0.30 Å² (2.0%), but that is too few to judge."], "members": [{"member": "Mo(Me-amd)", "BEB on Hartree–Fock's levels": 19.7, "BEB on G₀W₀'s levels": 23.7}, {"member": "MoO(Me-amd)", "BEB on Hartree–Fock's levels": 19.3, "BEB on G₀W₀'s levels": 22.9}, {"member": "MoO2(Me-amd)", "BEB on Hartree–Fock's levels": 19.4, "BEB on G₀W₀'s levels": 23.1}], "agreement": {"BEB on G₀W₀'s levels against BEB on Hartree–Fock's levels": {"on_each_member's_sign": {"agree": 3, "disagree": 0}, "on_each_pair's_order": {"agree": 3, "disagree": 0}, "mean_difference": 3.77, "mean_absolute_difference_as_percent_of_the_mean_size": 19.3, "mean_absolute_difference_in_changes_between_members_as_percent_of_their_mean_size": 100.0}}}, {"quantity": "the mean static electronic polarisability, in Å³", "methods_and_checks": ["ωB97M-V without its VV10 term, in PySCF, with all electrons in x2c-TZVPPall and diffuse functions. The polarisability is the electronic part alone, from the dipole in small static fields. The check that follows covers only the members that are marked as within it. On 16 measured polarisabilities (of hydrides, halides, three metallocenes and OsO4), ωB97M-V is off by a mean of 0.31 Å³ (3.6%), which passes the limit of 6% that was set beforehand, as do its trends."], "members": [{"member": "Mo(Me-amd)", "ωB97M-V": 21.9}, {"member": "MoO(Me-amd)", "ωB97M-V": 17.0}, {"member": "MoO2(Me-amd)", "ωB97M-V": 16.0}]}]}